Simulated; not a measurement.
{"formula": "VPt2Au", "space_group": "P4/mmm", "property": "magnetic moments under pressure", "method": {"name": "r²SCAN, from cells of slightly less and more volume with the shape and atoms relaxed, at 0 K", "program": "dft", "known_error": "In our tests of r²SCAN on three strongly magnetic metals, the net moment's fall with pressure was within 12% of the measured one in two of them, but three times too small in YFe₂, and in 29 crystals whose d ln m/d ln V was 1 or more, another meta-GGA found no magnetic order in half, and typically differed by a factor of two in the rest."}, "notes": ["The values leave out spin–orbit coupling.", "The remaining notes are on the crystal's structure and ground state.", "A non-collinear magnetic order, of which none was calculated, may be lower.", "r²SCAN can give a metal moments that are too large, or that the real one lacks, and can choose the wrong order."], "caution": "The crystal's structure or ground state is in some doubt; see the notes after the results.", "structure": {"cell": {"a": 2.777, "c": 7.975}, "sites": [["V", "1a", 0, 0, 0], ["Pt", "2h", 0.5, 0.5, 0.2239], ["Au", "1b", 0, 0, 0.5]], "relaxed_in": "r²SCAN", "starting_structure": "a calculated one from the Alexandria database"}, "values": {"log_moment_slope_with_log_volume": 3.53, "hydrostatic_bulk_modulus_GPa": 194}, "ground_state": {"method": "r²SCAN", "program": "dft", "energy_above_hull_meV_per_atom": 49, "magnetic_order": "antiferromagnetic"}, "notes_on_the_results": {"notes": ["With 2% less and more volume (steps of 0.02 in ln V), and the shape and atoms relaxed, in the same magnetic order, the pressure changes by +4.10 and −3.64 GPa, which is a bulk modulus of 194 GPa. Each 1% of volume changes a by 0.27% and c by 0.46%.", "The integral of the spin density's size, which is 0.36 μB per atom, changes by −7.67% when squeezed and by +6.45% when stretched, so d ln m/d ln V is 3.53.", "The remaining notes are on the crystal's structure and ground state.", "In its magnetic order, a distortion strains the crystal by up to 0.5% and shifts atoms by up to 0.03 Å, which is averaged out in the structure that is given."]}, "run_times": {"this_property": ["r²SCAN relaxation in a fixed cell, 9 runs (16 atoms, 405 k-points, spin-polarised): from 57 s (2 steps) to 2.5 min (5 steps) on 16 vCPUs (AMD EPYC), summing to 16 min."]}}